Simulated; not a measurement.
{"formula": "SiSe2", "space_group": "Ibam", "property": "relaxed structure and ground state", "method": {"name": "LDA", "program": "dft", "in_general": "The crystal is relaxed with density functional theory in a plane-wave PAW code, using LDA, the local density approximation, with spin. DFT starts from a learned potential's guess (PET-MAD or PET-OMat) where that lies near the starting structure, and from the starting structure too where the guess goes far. A few collinear magnetic orders are tried wherever a moment survives, and the relaxation keeps the starting symmetry unless such an order lowers it. All this is at 0 K, for perfectly ordered crystals, without zero-point energy, spin–orbit coupling, a Hubbard U or long-range dispersion forces.", "caveats": ["Its PAW files were made for PBE, and in tests two programs' LDA formation energies typically differed by 0.01 eV per atom, and by 0.02 in oxides."]}, "structure": {"cell": {"a": 6.079, "b": 8.821, "c": 5.807}, "sites": [["Si", "4a", 0, 0, 0.25], ["Se", "8j", 0.2154, 0.1324, 0]], "relaxed_in": "LDA", "starting_structure": "a measured one from the Crystallography Open Database", "before_relaxation": {"space_group": "Ibam", "cell": {"a": 5.998, "b": 9.669, "c": 5.851}, "sites": [["Si", "4a", 0, 0, 0.25], ["Se", "8j", 0.2116, 0.1234, 0]]}}, "values": {"volume_Å3_per_atom": 25.95, "density_g_per_cm3": 3.97, "formation_energy_eV_per_atom": -0.375, "band_gap_eV": 1.36, "least_direct_gap_eV": 1.46, "magnetic_order": "none"}, "measured": ["Measured at an unlisted temperature: a = 5.998 Å, b = 9.669 Å and c = 5.851 Å (Peters and Krebs, Acta Crystallographica B 38, 1270, 1982; COD 2107125). The relaxed volume is 8.2% smaller. In the measured cell, the relaxed fractional coordinates put every atom within 0.09 Å of its measured place."], "notes_on_the_results": {"notes": ["Relaxed SiSe₂: space group Ibam, 6 atoms in the primitive cell, 25.95 Å³ per atom, 3.97 g/cm³", "Neighbours: Si has 4 Se at 2.28 Å [SiSe₄ tetrahedron, angles 101 to 118°]. Se has 2 Si at 2.28 Å (79° apart). The shortest Si–Si distance is 2.90 Å.", "The strongest bonds, judged by their lengths, form chains, and the shortest contact between those is Se–Se at 3.59 Å.", "Formation energy: −0.375 eV per atom, from Si (space group Fd-3m) and trigonal Se (space group P3_121).", "Magnetism: no moments survive from a start with parallel spins.", "Band gap (LDA): 1.36 eV, indirect, from a point near k = (0.66, 0, 0) to the zone-boundary point k = (0, 1, 0). The least direct gap is 1.46 eV, at the zone-boundary point k = (0, 1, 0). Here k is in the reciprocal axes of the conventional cell."]}, "run_times": {"this_calculation": ["LDA single point (6 atoms, 72 k-points, spin-polarised): 8 s on 4 vCPUs (Intel Xeon).", "LDA relaxation, 3 runs (6 atoms): from 5 s (72 k-points, 2 steps) to 18 s (245 k-points, 6 steps) on 4 vCPUs (Intel Xeon), summing to 33 s.", "LDA single point with band energies, 3 runs (6 atoms, 72 k-points): from 4 s (bands at 19 k-points) to 9 s (bands at 94 k-points) on 4 vCPUs (Intel Xeon), summing to 18 s.", "Together these used 3.9 vCPU-minutes."]}}